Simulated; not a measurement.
{"step": "CHCHCH* → C2H2* + CH*", "face": "Ni₂Al₃(10-11)", "about": "Part of a network of reactions for the thermal atomic layer deposition of Ni2Al3 on itself. The slab was cut from the crystal at rev-vdW-DF2's lattice (a = 4.023, c = 4.895 Å), and is 8.5 Å thick, with its lowest 56% of atoms held and Al outermost. In rev-vdW-DF2 it had the lowest surface energy of 27 endings of 9 low-index faces that aren't polar, each in its smallest cell, at chemical potentials midway between those of the film's equilibria with its two neighbouring solids. In rev-vdW-DF2's tests of this slab with Cl, CO and an adatom, a finer k-mesh than the energies' moved an energy of adsorption by up to 0.01 eV (0.9%), a wider cell (where the site was the same) by 0.01 eV (0.9%), and more held layers by 0.04 eV (2.9%), where the percentages are of those energies' mean size.", "method": "Plane-wave PAW DFT in our DFT code. rev-vdW-DF2 made the structures and vibrations, from starts that learned potentials proposed, and r²SCAN+rVV10, optB88-vdW and RPBE are single points on those structures. optB88-vdW is close kin to rev-vdW-DF2, so their agreement shows little, and RPBE has no dispersion, so it binds large fragments too weakly. A star marks what is adsorbed. Each fragment is alone in its cell on a clean face, where a film that grows is crowded and rough. Energies are electronic, with no zero-point energy unless they say so. The slab is Al60Ni30, with its lowest 50 atoms held, in a cell of 1.21 nm² by 25 Å, with a dipole correction. Its k-mesh is 2×2 shifted for structures and 3×3 for energies, which are extrapolated from a Gaussian smearing of 0.2 eV. Each energy had a search for lower electronic states. rev-vdW-DF2's also tested for a magnet, and the other methods have spin only where it found one. Wavenumbers are with the slab held still, so by the reduced mass the stretch of a bond to one of its atoms is too low, by up to about half where that atom is much the lighter. Reactants and products are each at their lowest found, and apart, from runs that aren't among those timed here. Atoms count as bonded within 1.22 times the sum of their covalent radii plus 0.1 Å, and hollows of different stacking aren't told apart.", "search": "The learned potential PET-MAD began 18 scans and 40 guesses with the bonds half made, and refined the lowest, which it also tried at 24 other places. Another learned potential climbed from 32 copies of the lowest tops. DFT tried 2 of the lowest paths, and a lower one may exist. Moves between sites and conformers are taken to be faster than the step. One calculator jumped between all these structures, which is the likely cause of any warning on its trajectory's energy.", "known_errors": ["Against 15 barriers of small molecules on Ru, Rh, Ir and NiAl, derived from measurements (three are those of functionals that match molecular beams, one of them RPBE), the mean absolute error was 0.41 eV (46% of the mean size) in rev-vdW-DF2, 0.50 (55%) in r²SCAN+rVV10, 0.35 (39%) in optB88-vdW and 0.16 (18%) in RPBE. On average rev-vdW-DF2 put the 7 from the gas 0.56 eV (77%) too low, the 5 splittings on the surface 0.29 eV (31%) too low and the 3 recombinations 0.28 eV (22%) too high. In rev-vdW-DF2, 29 differences between them of over 0.2 eV (0.87 on average) were 58% off, and 86% had the right sign. So rev-vdW-DF2 missed our pass mark (0.2 eV and 25%, with differences under 50% off and 85% right in sign). RPBE met it. Trends between faces are barely tested. No measured case had a halogen, a precursor or a large ligand, or was on Mo or a silicide.", "A random 162 steps were searched again on PET-MAD alone, about three times as hard and from another seed. In rev-vdW-DF2 its top was over 0.1 eV lower (about 14% of a typical barrier) in 24, and that much higher in 11. Only 10 of the lower ones were converged saddles that lead to the products, and those were at most 0.5 eV lower.", "As a test of the program alone, VASP made r²SCAN+rVV10 single points on the same structures for 1099 steps of smaller fragments without spin. Its barriers differed from our DFT code's by a mean 0.004 eV (0.6% of their mean size), and by at most 0.03."], "outcome": "The top is a saddle that was converged on DFT's forces, with a negative curvature along its mode. DFT relaxations from its two sides gave the structures before and after it. Those could stop at 0.05 eV/Å, so either may be a shelf and no true minimum.", "top_above_the_reactants_eV": {"rev-vdW-DF2": 1.5, "r²SCAN+rVV10": 1.53, "optB88-vdW": 1.53, "RPBE": 1.53, "range": "0.03 eV, 2% of their mean size (0.03 eV without RPBE)"}, "reaction_energy_eV": {"rev-vdW-DF2": -0.68, "r²SCAN+rVV10": -0.83, "optB88-vdW": -0.72, "RPBE": -0.59, "range": "0.24 eV, 34% of their mean size (0.15 eV without RPBE)", "signs": "agree"}, "rates": {"about": "By transition-state theory, at kT/h over the highest in free energy of the top and the two sides, with no tunnelling, diffusion or count of equivalent paths. Where two fragments meet, a constant is per site, and is to be multiplied by both coverages. The adsorbate's atoms vibrate harmonically on a rigid slab, with imaginary modes and those under 50 cm⁻¹ raised to that, which understates the entropy of what is loosely bound.", "°C": [200, 300, 400], "forward": {"rev-vdW-DF2_zero_point_change_to_the_top_eV": -0.11, "rev-vdW-DF2_prefactor_over_the_top_at_300_°C_per_s": "4.8e+12", "log10_rate_constant_per_s": {"rev-vdW-DF2": [-2.2, 0.4, 2.3], "r²SCAN+rVV10": [-2.5, 0.2, 2.1], "optB88-vdW": [-2.5, 0.2, 2.1], "RPBE": [-2.5, 0.2, 2.1], "range": [0.3, 0.2, 0.2], "range_without_RPBE": [0.3, 0.2, 0.2]}}, "backward": {"rev-vdW-DF2_zero_point_change_to_the_top_eV": 0.0, "rev-vdW-DF2_prefactor_over_the_top_at_300_°C_per_s": "8.0e+12", "log10_rate_constant_per_s": {"rev-vdW-DF2": [-10.3, -6.3, -3.4], "r²SCAN+rVV10": [-12.3, -7.8, -4.7], "optB88-vdW": [-11.1, -6.9, -3.9], "RPBE": [-9.7, -5.8, -3.0], "range": [2.6, 2.0, 1.7], "range_without_RPBE": [2.0, 1.5, 1.3]}}}, "in_rev-vdW-DF2": {"apart": {"CHCHCH*": "C to 2 Al (×2)", "CH*": "C to 4 Al", "C2H2*": "C to 2 Al (×2)"}, "along_the_path": {"before": {"eV_against_the_top_on_the_structures_mesh": -0.05, "parting_C3–C5_Å": 1.64, "bonded": "C to 2 Al (×2); C to 4 Al"}, "top": {"eV_against_the_top_on_the_structures_mesh": 0.0, "parting_C3–C5_Å": 1.85, "bonded": "C to 2 Al (×2); C to 4 Al"}, "after": {"eV_against_the_top_on_the_structures_mesh": -1.63, "parting_C3–C5_Å": 3.26, "bonded": "C to 2 Al (×2); C to 4 Al"}}, "at_the_top": {"bonds_to_the_slab_Å": {"C1–Al(s)": [2.02, 2.02], "C3–Al(s)": [1.97, 2.33], "C5–Al(s)": [2.06, 2.09, 2.21, 2.38]}, "own_bonds_Å": {"C1–H2": 1.1, "C1–C3": 1.51, "C3–H4": 1.1, "C3–C5": 1.85, "C5–H6": 1.11}, "bader_charge_e": -3.61, "bader_charges_e": {"C1": -1.25, "H2": -0.01, "C3": -0.67, "H4": 0.03, "C5": -1.76, "H6": 0.03}, "work_function_eV": {"clean": 3.87, "with_it": 3.85}, "largest_move_of_a_slab_atom_Å": 0.41, "wavenumbers_cm-1": "228i 277 315 378 385 461 512 564 660 725 861 910 956 1071 1173 2912 2947 2991", "structure_Å": "C1 0.00 0.00 1.59; H2 0.63 0.22 2.47; C3 -1.40 0.56 1.67; H4 -1.77 0.70 2.69; C5 -1.56 2.29 1.04; H6 -1.51 2.78 2.03; Al(s) 0.07 1.24 -0.01; Al(s) 0.60 -1.39 0.26; Al(s) -2.62 0.37 0.13; Al(s) -3.20 3.07 0.02; Al(s) -0.59 3.79 0.00"}}, "run_times": ["a search for a fragment's poses with the learned potential PET-MAD (96 atoms): 517 s on 16 vCPUs (AMD EPYC).", "a search for a step's saddles with the learned potential PET-MAD (96 atoms): 814 s on 16 vCPUs (AMD EPYC).", "rev-vdW-DF2 search for a saddle and its ends in our DFT code, with the learned potential PET-MAD choosing the steps (96 atoms): 536 s on 16 vCPUs (AMD EPYC).", "rev-vdW-DF2 relaxation of a slab in our DFT code (90 atoms): 31 s on 16 vCPUs (AMD EPYC).", "rev-vdW-DF2 single point on a slab in our DFT code, with a search for lower electronic states, 3 runs (90 to 96 atoms): 43 to 650 s each on 16 vCPUs (Intel Xeon).", "r²SCAN+rVV10 single point on a slab in our DFT code, with a search for lower electronic states, 2 runs (90 to 96 atoms): 135 to 191 s each on 16 vCPUs (AMD EPYC, Intel Xeon).", "optB88-vdW single point on a slab in our DFT code, with a search for lower electronic states, 2 runs (90 to 96 atoms): 32 to 56 s each on 16 vCPUs (AMD EPYC).", "RPBE single point on a slab in our DFT code, with a search for lower electronic states, 2 runs (90 to 96 atoms): 36 to 42 s each on 16 vCPUs (AMD EPYC).", "searches for saddles and their ends with a learned potential, and not DFT (96 atoms): 16 s on one shared H100.", "rev-vdW-DF2 force constants of an adsorbate by finite differences in our DFT code (96 atoms): 536 s on 16 vCPUs (AMD EPYC)."]}